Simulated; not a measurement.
{"material": "amorphous SiO₂/largely crystalline HfO₂ with an oxide layer of 50% Sn and 50% W, at 10.9×10¹⁴ cations/cm²", "family": "thinner and thicker dipole layers between amorphous silica and largely crystalline hafnia", "design": {"dopant": "W", "codopant": "Sn", "share": 50, "cations": 12}, "added_cations_1e14_per_cm2": {"Sn": 5.44, "W": 5.44}, "method": "Learned potentials made this structure. NEP89 quenched the two films, and PET-MAD relaxed them, and then, with every mass set to 25 u, melted the middle of the stack at 5000 K, held it at 3200 K for 4.5 ps, cooled it to 1400 K in 9 ps and then to 100 K, and relaxed it. r²SCAN at 500 eV (PAW, Γ point, dipole correction) then relaxed it for up to 12 steps, towards 0.12 eV/Å. Atoms tagged 0 stayed where the potentials put them, and those tagged 2 moved as one body. The undoped stacks' and crystalline oxides' values were calculated beforehand in the DFT code, with the same PAW files. A threshold shift is the vacuum step of a blank, which is the same stack with a layer of HfO₂, less this stack's. The blank's layer has as many cations as this one. What HSE06 adds to the blank is taken from a blank with eight. No cell was tested for whether bonds still join the silica to the hafnia.", "check_against_measurements": "At this dose the method failed its check. With La, Al and Y, mean shifts from the blank were 0.37 V off, where predicting no shift gives 0.29, though the three came out in the measured order. From the stack with no layer, which wasn't the check's zero, they were 0.20 V off. The measured values were interpolated or scaled from other doses, and the other elements and quantities are unchecked at this one. No measured shift was compared for Sn. No measured shift was compared for W.", "limits": "There is no silicon channel, gate metal or fixed charge, and the layer was put at the interface by hand. The potentials have no explicit long-range electrostatics. PET-MAD's energies favour large dipoles more than r²SCAN's do, so it probably exaggerates differences between layers. The slab's free faces can set its gap. The melt's height is fixed by an assumed volume for each oxide, which the added thickness mostly repeats.", "note": "This is one small glass. Its step scatters from glass to glass by 0.6 to 1.2 V, depending on the layer, so only the mean of many is a prediction. A state's shares are as the DFT code divides it among the atoms, and another division would give other shares.", "zero_of_the_shifts": "The blank only adds HfO₂ to HfO₂, which should shift nothing, yet its vacuum step lies 0.41 ± 0.05 V from that of the stack with no layer, for an unknown cause. So the zero of these shifts is unsure by about that much, and those from the blank were mostly more negative than the measured ones.", "threshold_shift_of_all_cells_V": {"mean": -0.424, "standard_error": 0.084, "cells": 115, "mean_from_the_stack_with_no_layer": -0.031}, "r2SCAN": {"vacuum_step_hafnia_less_silica_eV": -1.18, "slab_gap_eV": 2.927, "highest_filled_state_shares": {"O": 0.95, "Si": 0.0, "Hf": 0.05, "W": 0.0, "Sn": 0.0}, "lowest_empty_state_shares": {"O": 0.42, "Si": 0.01, "Hf": 0.02, "W": 0.44, "Sn": 0.11}, "threshold_shift_V": -0.384, "largest_force_left_eV_per_angstrom": 0.094, "dopants": {"Sn": {"effective_coordination_number": 5.19, "oxygen_bond_angstrom": 2.035, "share_of_its_oxygens_on_Si": 0.21, "share_of_its_oxygens_on_Hf": 0.21}, "W": {"effective_coordination_number": 4.59, "oxygen_bond_angstrom": 1.847, "share_of_its_oxygens_on_Si": 0.07, "share_of_its_oxygens_on_Hf": 0.22}}, "Si_O_Si_bridges": 44, "oxygens_on_one_Si": 8, "O_O_bonds": 0}, "structure_from_the_learned_potentials": {"cell_angstrom": [10.5, 10.5, 32.0], "elements": "O O O O O O Si O O O O O Si Si O O Si O O Si O O Si Si O O O Si O Si Si O O O O O Si O O O Si O O Si Si Si O Si Si Si Si Si O O Si Si O O O O O Si O O Si O O O O O O O Hf O Hf Hf O Hf Hf Hf O Hf O O O O O O O Hf Hf O Hf Hf O O O O Hf O O O Hf O O O O Hf O O O O O Hf O O O Hf Hf Hf O Hf O O O Hf Hf O O O O O O O O O O Hf Hf O O O Hf O O O O O O O O W O Sn O O Sn Sn O O O O O O O Sn Sn O O W O W O W O W O W O O O O Sn O O O", "tags": "110111010000111101000011111101010110011010100010111110011111100110000001211121212222122121212111212211212112111221112111122221221122122221211122111111111111111111111111111111111111111111", "positions_angstrom": [[4.242, 1.259, 10.828], [3.055, 8.713, 12.236], [5.738, 10.232, 6.394], [9.504, 4.754, 9.996], [8.154, 2.541, 9.517], [2.299, 0.7, 12.521], [6.43, 6.566, 7.622], [8.315, 8.748, 12.406], [1.25, 0.537, 7.507], [0.655, 1.933, 5.387], [3.642, 8.702, 6.832], [6.142, 5.999, 9.144], [3.465, 1.795, 12.172], [5.12, 6.829, 10.146], [10.092, 1.178, 9.117], [5.432, 8.222, 10.971], [0.728, 7.141, 8.023], [2.291, 2.005, 9.432], [9.621, 7.134, 5.476], [8.644, 1.46, 8.361], [10.139, 5.967, 7.781], [3.02, 0.403, 5.714], [1.167, 3.694, 12.089], [9.534, 9.789, 12.745], [8.404, 8.235, 16.237], [6.93, 1.151, 14.222], [9.298, 7.017, 14.134], [5.532, 6.014, 12.851], [0.461, 9.756, 5.281], [8.493, 7.154, 12.724], [0.999, 1.764, 8.544], [1.123, 5.207, 11.53], [2.16, 6.698, 7.371], [0.752, 6.999, 9.653], [9.831, 1.915, 14.947], [4.944, 6.432, 6.908], [1.363, 0.512, 5.89], [8.188, 3.454, 12.036], [9.784, 9.603, 14.345], [7.773, 0.113, 8.135], [3.291, 0.731, 9.627], [8.379, 9.39, 5.965], [7.14, 6.273, 12.737], [7.14, 9.61, 7.022], [4.124, 10.233, 6.771], [3.674, 7.267, 7.543], [4.555, 1.905, 13.347], [10.28, 2.947, 6.371], [10.478, 5.923, 10.618], [9.615, 8.23, 15.182], [1.968, 9.8, 11.732], [9.07, 3.328, 10.663], [9.128, 0.783, 12.376], [0.056, 8.493, 7.428], [9.87, 8.713, 5.975], [4.671, 8.61, 12.378], [8.614, 3.338, 17.992], [0.786, 3.65, 13.702], [2.697, 3.194, 11.98], [3.414, 2.056, 18.08], [5.05, 4.834, 13.816], [9.252, 5.818, 6.424], [8.962, 2.128, 6.909], [4.898, 5.763, 11.35], [5.442, 0.677, 13.979], [9.746, 4.379, 5.78], [3.961, 7.389, 9.138], [6.796, 8.162, 7.685], [7.65, 5.815, 6.83], [4.055, 0.388, 8.265], [0.745, 3.134, 7.687], [2.338, 10.02, 10.148], [5.206, 6.749, 25.188], [8.78, 4.316, 22.766], [5.186, 0.471, 21.356], [8.6, 5.83, 21.331], [5.205, 2.865, 26.662], [6.947, 8.48, 22.645], [3.456, 4.161, 26.292], [1.59, 0.442, 21.274], [1.706, 2.866, 26.664], [6.957, 9.412, 26.289], [10.456, 0.382, 24.903], [6.956, 2.911, 24.707], [10.455, 6.937, 21.141], [5.208, 8.117, 26.66], [5.206, 0.057, 26.714], [5.249, 5.799, 19.385], [3.454, 2.91, 24.707], [1.699, 5.87, 21.152], [3.456, 9.411, 26.289], [5.145, 9.544, 22.85], [6.954, 4.161, 26.292], [10.466, 3.213, 22.549], [7.085, 1.962, 20.941], [10.344, 4.397, 20.653], [3.456, 0.383, 24.9], [3.862, 2.094, 20.8], [8.704, 6.747, 25.19], [10.459, 8.162, 24.703], [5.417, 3.321, 16.129], [8.61, 1.804, 23.079], [10.456, 9.409, 26.291], [1.871, 1.783, 22.927], [3.457, 5.634, 24.903], [3.981, 4.883, 17.602], [5.24, 1.768, 22.985], [1.706, 6.747, 25.187], [1.627, 9.531, 22.78], [0.072, 2.829, 11.235], [6.93, 7.131, 21.164], [8.706, 8.116, 26.661], [8.706, 0.058, 26.719], [6.955, 3.22, 22.596], [1.159, 0.496, 19.266], [6.909, 4.634, 21.169], [10.457, 2.909, 24.71], [8.721, 0.491, 21.515], [10.434, 8.336, 22.605], [3.469, 3.168, 22.518], [8.604, 5.872, 19.265], [5.207, 1.498, 25.189], [3.457, 8.16, 24.705], [1.706, 5.307, 26.715], [5.206, 5.307, 26.716], [5.25, 5.863, 21.424], [1.706, 1.497, 25.191], [8.707, 2.866, 26.664], [3.407, 7.06, 21.118], [5.113, 4.324, 22.827], [8.702, 5.307, 26.718], [6.954, 5.633, 24.902], [1.696, 7.001, 23.017], [6.96, 8.162, 24.704], [1.706, 8.116, 26.658], [6.958, 0.385, 24.901], [1.707, 0.057, 26.717], [3.4, 8.458, 22.594], [10.455, 4.161, 26.293], [10.09, 6.14, 17.202], [5.183, 7.063, 23.077], [8.693, 7.025, 23.054], [8.708, 1.499, 25.193], [10.454, 5.634, 24.904], [2.876, 3.356, 15.241], [3.427, 9.981, 21.075], [1.375, 5.708, 18.871], [3.466, 4.542, 20.757], [7.959, 3.628, 15.102], [10.044, 10.445, 17.081], [6.191, 7.869, 18.103], [0.873, 2.706, 15.363], [1.82, 1.232, 15.735], [3.798, 1.819, 16.212], [0.437, 9.388, 11.975], [8.707, 0.749, 19.338], [8.132, 7.24, 17.89], [4.023, 4.95, 15.494], [4.973, 6.609, 16.081], [7.172, 5.413, 17.016], [0.913, 8.424, 18.389], [0.562, 3.565, 16.886], [10.418, 1.747, 21.263], [4.723, 0.329, 15.408], [8.755, 9.536, 22.943], [8.394, 2.198, 13.533], [10.102, 4.595, 18.603], [0.589, 7.993, 15.895], [6.968, 9.95, 21.231], [7.199, 3.662, 16.691], [8.887, 8.691, 19.029], [7.09, 1.58, 18.887], [9.473, 6.713, 11.555], [4.781, 6.752, 17.89], [6.144, 3.244, 18.778], [1.317, 6.943, 17.254], [1.694, 4.347, 22.54], [10.294, 9.897, 18.666], [3.178, 7.532, 18.017], [7.149, 1.603, 17.088], [5.751, 0.497, 19.189], [5.331, 9.947, 12.957], [4.154, 3.526, 19.145], [2.256, 6.01, 16.032], [4.904, 7.403, 13.419], [10.367, 9.734, 21.005]]}, "structure_after_r2SCAN": {"cell_angstrom": [10.5, 10.5, 32.0], "elements": "O O O O O O Si O O O O O Si Si O O Si O O Si O O Si Si O O O Si O Si Si O O O O O Si O O O Si O O Si Si Si O Si Si Si Si Si O O Si Si O O O O O Si O O Si O O O O O O O Hf O Hf Hf O Hf Hf Hf O Hf O O O O O O O Hf Hf O Hf Hf O O O O Hf O O O Hf O O O O Hf O O O O O Hf O O O Hf Hf Hf O Hf O O O Hf Hf O O O O O O O O O O Hf Hf O O O Hf O O O O O O O O W O Sn O O Sn Sn O O O O O O O Sn Sn O O W O W O W O W O W O O O O Sn O O O", "tags": "110111010000111101000011111101010110011010100010111110011111100110000001211121212222122121212111212211212112111221112111122221221122122221211122111111111111111111111111111111111111111111", "positions_angstrom": [[4.215, 1.22, 10.855], [3.004, 8.686, 12.218], [5.738, 10.232, 6.394], [9.546, 4.681, 9.966], [8.147, 2.513, 9.534], [2.219, 0.67, 12.475], [6.43, 6.566, 7.622], [8.281, 8.705, 12.397], [1.25, 0.537, 7.507], [0.655, 1.933, 5.387], [3.642, 8.702, 6.832], [6.142, 5.999, 9.144], [3.411, 1.752, 12.182], [5.105, 6.803, 10.145], [10.094, 1.184, 9.118], [5.405, 8.176, 11.006], [0.728, 7.141, 8.023], [2.286, 1.991, 9.438], [9.621, 7.134, 5.476], [8.644, 1.46, 8.361], [10.139, 5.967, 7.781], [3.02, 0.403, 5.714], [1.156, 3.689, 12.124], [9.512, 9.739, 12.702], [8.396, 8.168, 16.147], [6.887, 1.132, 14.18], [9.327, 6.953, 14.051], [5.492, 5.954, 12.823], [0.461, 9.756, 5.281], [8.458, 7.107, 12.68], [0.999, 1.764, 8.544], [1.077, 5.205, 11.573], [2.16, 6.698, 7.371], [0.754, 6.973, 9.653], [9.85, 1.856, 14.918], [4.944, 6.432, 6.908], [1.363, 0.512, 5.89], [8.192, 3.421, 12.045], [9.818, 9.534, 14.29], [7.773, 0.113, 8.135], [3.284, 0.715, 9.626], [8.379, 9.39, 5.965], [7.091, 6.25, 12.743], [7.14, 9.61, 7.022], [4.124, 10.233, 6.771], [3.674, 7.267, 7.543], [4.458, 1.809, 13.401], [10.28, 2.947, 6.371], [10.459, 5.891, 10.599], [9.625, 8.16, 15.116], [1.923, 9.763, 11.684], [9.08, 3.287, 10.675], [9.091, 0.736, 12.364], [0.056, 8.493, 7.428], [9.87, 8.713, 5.975], [4.611, 8.55, 12.398], [8.628, 3.336, 17.966], [0.805, 3.638, 13.74], [2.682, 3.174, 11.997], [3.435, 2.11, 18.104], [5.033, 4.76, 13.785], [9.252, 5.818, 6.424], [8.962, 2.128, 6.909], [4.873, 5.704, 11.319], [5.401, 0.614, 14.016], [9.746, 4.379, 5.78], [3.961, 7.389, 9.138], [6.796, 8.162, 7.685], [7.65, 5.815, 6.83], [4.055, 0.388, 8.265], [0.745, 3.134, 7.687], [2.328, 9.992, 10.112], [5.219, 6.8, 25.174], [8.811, 4.348, 22.721], [5.218, 0.496, 21.342], [8.599, 5.853, 21.308], [5.218, 2.916, 26.648], [6.959, 8.505, 22.631], [3.469, 4.212, 26.278], [1.587, 0.448, 21.269], [1.719, 2.917, 26.65], [6.97, 9.463, 26.275], [10.469, 0.434, 24.889], [6.969, 2.963, 24.693], [10.462, 6.937, 21.127], [5.222, 8.168, 26.645], [5.219, 0.109, 26.7], [5.215, 5.749, 19.374], [3.467, 2.962, 24.693], [1.716, 5.891, 21.166], [3.469, 9.463, 26.275], [5.161, 9.586, 22.837], [6.967, 4.212, 26.277], [10.486, 3.236, 22.535], [7.124, 1.974, 20.908], [10.409, 4.39, 20.608], [3.469, 0.435, 24.886], [4.005, 2.174, 20.777], [8.717, 6.799, 25.175], [10.472, 8.213, 24.689], [5.453, 3.271, 16.097], [8.616, 1.842, 23.058], [10.469, 9.46, 26.276], [1.907, 1.814, 22.89], [3.47, 5.685, 24.888], [4.045, 4.872, 17.552], [5.274, 1.802, 22.975], [1.719, 6.799, 25.173], [1.627, 9.559, 22.77], [0.073, 2.796, 11.285], [6.932, 7.147, 21.145], [8.72, 8.168, 26.646], [8.719, 0.109, 26.704], [6.967, 3.236, 22.577], [1.179, 0.502, 19.251], [6.907, 4.649, 21.163], [10.47, 2.96, 24.695], [8.739, 0.508, 21.501], [10.439, 8.354, 22.586], [3.483, 3.205, 22.507], [8.604, 5.844, 19.246], [5.22, 1.549, 25.175], [3.47, 8.212, 24.691], [1.719, 5.358, 26.7], [5.219, 5.359, 26.702], [5.258, 5.897, 21.423], [1.719, 1.549, 25.177], [8.72, 2.918, 26.65], [3.42, 7.092, 21.11], [5.107, 4.368, 22.814], [8.715, 5.358, 26.704], [6.968, 5.685, 24.888], [1.709, 7.038, 22.997], [6.973, 8.213, 24.69], [1.719, 8.167, 26.644], [6.972, 0.437, 24.887], [1.72, 0.108, 26.703], [3.415, 8.502, 22.58], [10.468, 4.213, 26.279], [10.099, 6.129, 17.193], [5.196, 7.111, 23.06], [8.694, 7.06, 23.027], [8.721, 1.55, 25.178], [10.467, 5.685, 24.89], [2.878, 3.337, 15.282], [3.44, 10.036, 21.072], [1.398, 5.72, 18.811], [3.412, 4.552, 20.741], [7.992, 3.599, 15.079], [10.077, 10.432, 17.052], [6.258, 7.826, 18.089], [0.884, 2.654, 15.373], [1.852, 1.195, 15.75], [3.813, 1.809, 16.246], [0.389, 9.341, 11.891], [8.742, 0.726, 19.317], [8.201, 7.21, 17.832], [4.025, 4.932, 15.463], [5.02, 6.572, 16.043], [7.171, 5.38, 16.987], [0.994, 8.446, 18.332], [0.565, 3.523, 16.891], [10.435, 1.755, 21.262], [4.748, 0.303, 15.483], [8.774, 9.573, 22.936], [8.385, 2.151, 13.533], [10.116, 4.596, 18.582], [0.578, 7.932, 15.866], [6.991, 9.962, 21.218], [7.216, 3.634, 16.666], [8.96, 8.646, 18.97], [7.12, 1.559, 18.862], [9.371, 6.665, 11.456], [4.842, 6.729, 17.847], [6.181, 3.224, 18.739], [1.362, 6.944, 17.242], [1.698, 4.387, 22.567], [10.326, 9.898, 18.64], [3.258, 7.546, 17.962], [7.2, 1.561, 17.071], [5.784, 0.474, 19.169], [5.28, 9.856, 13.031], [4.216, 3.582, 19.144], [2.284, 6.016, 15.994], [4.798, 7.306, 13.402], [10.372, 9.732, 20.972]]}, "run_times": ["melt and quench of 2 cells with the learned potential PET-MAD, 64 runs (186 atoms): 2,515 to 9,291 s each on 4 vCPUs (AMD EPYC, Intel Xeon).", "r²SCAN relaxation, 127 runs (186 atoms): 167 to 864 s each on 16 vCPUs (AMD EPYC, Intel Xeon).", "HSE06 single point, 4 runs (186 atoms): 613 to 890 s each on 16 vCPUs (AMD EPYC)."]}